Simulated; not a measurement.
{"formula": "Sr3YAl8", "space_group": "R3m", "property": "orbital make-up of the electronic states", "method": {"name": "r²SCAN, with Löwdin's projections of the states", "program": "our DFT code", "known_error": "In our tests on 61 crystals, our DFT code and VASP agreed within 0.05 eV on a centre and 1 point on a share nine times in ten, but another choice of orbitals often changes a share by 10 to 60% of itself, and typically moves a centre by 0.1 eV, or by 0.3 for an early metal's d and 0.7 for a metal's p."}, "notes": ["Our DFT code projects the states on free atoms' orbitals, made orthogonal by Löwdin's method, and our own script averages over energy, so counts and shares are approximate.", "A shell's centre is the mean energy of the middle 80% of its filled states, over all its element's atoms, and its marks are the means around their 10% and 90% points. Its count includes its share of the bonds, so a formally empty shell has one too.", "Energies are from the Fermi level, and states are counted down to −17 eV. A shell may have gaps between its marks, so its centre is a mean and needn't be a level. Weight in a distant band can pull a mark far out, and the centre too.", "Densities of states are of both spins, and are converged to about 5%, except beside narrow peaks and in dips. Those at the Fermi level are averaged over about 0.1 eV, so beside a steep edge they take in its tail.", "The rest of the states lies in shells that aren't named, such as most elements' outer s, or in no orbital, as between the atoms. Most metals' empty p shells aren't projected on, so their neighbours' counts and shares take in part of that weight.", "The empty d shell of Sr is projected on for the shares, and not for the counts.", "The d shells of Sr and Y are wide enough to take in part of the neighbours' states, so their weight in the filled states and at the Fermi level can be too high."], "values": {"filled_shells": {"Y 4d": {"electrons_per_atom": 2.2, "centre_eV": -1.78, "lower_mark_eV": -5.0, "upper_mark_eV": -0.3}, "Al 3p": {"electrons_per_atom": 2.4, "centre_eV": -2.64, "lower_mark_eV": -6.5, "upper_mark_eV": -0.5}}, "states_at_the_fermi_level_per_eV_per_atom": 0.41, "mean_states_per_eV_per_atom_in_ranges_from_the_fermi_level": {"−1.5 to 0 eV": 0.51, "−0.3 to 0 eV": 0.49, "0 to 0.3 eV": 0.44, "0 to 1.5 eV": 0.4}, "shares_at_the_fermi_level_percent": {"Al 3p": 47, "Sr 4d": 25, "Y 4d": 15, "the rest": 13}, "states_at_the_fermi_level_per_eV_per_atom_of_its_element": {"Sr 4d": 0.41, "Y 4d": 0.71, "Al 3p": 0.29}}, "structure": {"cell": {"a": 5.768, "c": 28.16}, "sites": [["Sr", "3a", 0, 0, 0], ["Sr", "3a", 0, 0, 0.1245], ["Sr", "3a", 0, 0, 0.499], ["Y", "3a", 0, 0, 0.6243], ["Al", "3a", 0, 0, 0.3118], ["Al", "3a", 0, 0, 0.8117], ["Al", "9b", 0.166, 0.834, 0.8975], ["Al", "9b", 0.1683, 0.8317, 0.393]], "relaxed_in": "r²SCAN", "starting_structure": "a calculated one, made by putting other elements into a structure from the Materials Project or the Crystallography Open Database and relaxing it with the learned potential PET-OMat"}, "ground_state": {"method": "r²SCAN", "program": "our DFT code", "energy_above_hull_meV_per_atom": 37, "magnetic_order": "none"}, "notes_on_the_results": {"notes": ["Within 1.5 eV of the Fermi level the density of states, per eV and atom and averaged over about 0.1 eV, is highest (0.70) at the lower end of that range. Within 1.5 eV of the Fermi level it is lowest (0.21) at +0.80 eV."]}, "run_times": {"this_property": ["Our DFT code, r²SCAN single point with density of states, 2 runs (12 atoms, 7×7×7 k-mesh, 14×14×14 k-mesh for the density of states): 33 to 42 s each on 16 vCPUs (AMD EPYC).", "Of these, the runs added for the analysis of the shells (methods run: r²SCAN) used 8.8 vCPU-minutes.", "Of these, the runs added for the analysis of the Fermi level (methods run: r²SCAN) used 11 vCPU-minutes.", "A calculation may also rest on runs that weren't added for it."]}}